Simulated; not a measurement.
{"material": "amorphous SiO₂/largely crystalline HfO₂ with an oxide layer of 50% Ba and 50% In, at 3.6×10¹⁴ cations/cm²", "family": "thinner and thicker dipole layers between amorphous silica and largely crystalline hafnia", "design": {"dopant": "Ba", "codopant": "In", "share": 50, "cations": 4}, "added_cations_1e14_per_cm2": {"Ba": 1.81, "In": 1.81}, "method": "Learned potentials made this structure. NEP89 quenched the two films, and PET-MAD relaxed them, and then, with every mass set to 25 u, melted the middle of the stack at 5000 K, held it at 3200 K for 4.5 ps, cooled it to 1400 K in 9 ps and then to 100 K, and relaxed it. r²SCAN at 500 eV (PAW, Γ point, dipole correction) then relaxed it for up to 12 steps, towards 0.12 eV/Å. Atoms tagged 0 stayed where the potentials put them, and those tagged 2 moved as one body. The undoped stacks' and crystalline oxides' values were calculated beforehand in the DFT code, with the same PAW files. A threshold shift is the vacuum step of a blank, which is the same stack with a layer of HfO₂, less this stack's. The blank's layer has as many cations as this one. What HSE06 adds to the blank is taken from a blank with eight. No cell was tested for whether bonds still join the silica to the hafnia.", "check_against_measurements": "At this dose the method failed its check. With La, Al and Y, mean shifts from the blank were 0.165 V off, where predicting no shift gives 0.166, though the three came out in the measured order. From the stack with no layer, which wasn't the check's zero, they were 0.05 V off. The measured values were interpolated or scaled from other doses, and the other elements and quantities are unchecked at this one. No measured shift was compared for Ba. No measured shift was compared for In.", "limits": "There is no silicon channel, gate metal or fixed charge, and the layer was put at the interface by hand. The potentials have no explicit long-range electrostatics. PET-MAD's energies favour large dipoles more than r²SCAN's do, so it probably exaggerates differences between layers. The slab's free faces can set its gap. The melt's height is fixed by an assumed volume for each oxide, which the added thickness mostly repeats.", "note": "This is one small glass. Its step scatters from glass to glass by 0.6 to 1.2 V, depending on the layer, so only the mean of many is a prediction. A state's shares are as the DFT code divides it among the atoms, and another division would give other shares.", "zero_of_the_shifts": "The blank only adds HfO₂ to HfO₂, which should shift nothing, yet its vacuum step lies 0.21 ± 0.05 V from that of the stack with no layer, for an unknown cause. So the zero of these shifts is unsure by about that much, and those from the blank were mostly more negative than the measured ones.", "threshold_shift_of_all_cells_V": {"mean": -0.468, "standard_error": 0.082, "cells": 128, "mean_from_the_stack_with_no_layer": -0.255}, "r2SCAN": {"vacuum_step_hafnia_less_silica_eV": -0.545, "slab_gap_eV": 3.194, "highest_filled_state_shares": {"O": 0.96, "Si": 0.0, "Hf": 0.04, "Ba": 0.0, "In": 0.0}, "lowest_empty_state_shares": {"O": 0.53, "Si": 0.05, "Hf": 0.04, "Ba": 0.01, "In": 0.36}, "threshold_shift_V": -0.118, "largest_force_left_eV_per_angstrom": 0.108, "dopants": {"Ba": {"effective_coordination_number": 4.99, "oxygen_bond_angstrom": 2.735, "share_of_its_oxygens_on_Si": 0.83, "share_of_its_oxygens_on_Hf": 0.5}, "In": {"effective_coordination_number": 4.87, "oxygen_bond_angstrom": 2.137, "share_of_its_oxygens_on_Si": 0.5, "share_of_its_oxygens_on_Hf": 0.7}}, "Si_O_Si_bridges": 39, "oxygens_on_one_Si": 18, "O_O_bonds": 0}, "structure_from_the_learned_potentials": {"cell_angstrom": [10.5, 10.5, 28.0], "elements": "O O O O O O O O O Si O O Si Si O Si Si Si O O O O O O O Si O O O O O Si O O O O O O O O O O Si Si Si O Si O O O Si O O O Si Si O O Si Si Si O Si O Si Si O O Si O Si Si O Hf O O Hf Hf Hf O O Hf Hf O O O O Hf O O O O Hf Hf Hf Hf Hf O O O O Hf Hf O O O Hf O Hf O O O Hf Hf O O Hf O O Hf O Hf O O O Hf Hf O O O O O O Hf O O O O O O O O O O Ba O O O O O Ba In In", "tags": "011011101101010001010010001001110010000111001101111111010001000001001111211122121221111211221111112221122222122211212222221212211111221222121111111111111", "positions_angstrom": [[2.528, 2.356, 7.909], [10.392, 8.297, 10.191], [8.669, 10.375, 10.718], [9.384, 2.866, 5.636], [2.85, 3.169, 12.296], [0.357, 3.904, 11.8], [1.866, 8.156, 15.69], [5.701, 1.542, 8.294], [5.036, 2.43, 13.668], [1.421, 7.722, 10.086], [9.777, 0.232, 5.906], [2.443, 8.68, 10.856], [1.121, 2.605, 8.683], [9.971, 9.027, 13.918], [4.651, 5.591, 5.366], [5.046, 5.304, 8.521], [5.757, 1.38, 6.681], [9.034, 9.082, 9.792], [10.267, 6.33, 7.722], [0.827, 8.736, 13.101], [6.161, 8.542, 8.024], [0.676, 4.146, 8.526], [7.099, 6.241, 14.699], [8.3, 8.687, 6.354], [2.06, 7.514, 8.507], [2.782, 2.344, 6.29], [4.067, 10.263, 12.539], [6.246, 7.569, 5.581], [6.214, 5.723, 7.489], [8.689, 9.267, 12.977], [1.194, 6.289, 10.941], [10.366, 5.398, 11.383], [2.756, 3.814, 5.602], [6.211, 10.37, 6.207], [7.137, 2.506, 10.484], [10.495, 1.789, 7.841], [9.468, 9.701, 8.36], [2.093, 6.323, 6.197], [4.251, 1.66, 6.068], [4.803, 1.346, 10.578], [1.391, 2.146, 10.215], [5.417, 9.136, 10.477], [6.706, 8.83, 6.527], [8.045, 3.649, 6.222], [5.168, 10.479, 11.355], [4.483, 4.983, 13.245], [3.29, 5.213, 6.185], [8.896, 5.212, 16.653], [0.966, 1.418, 12.696], [5.289, 6.596, 9.599], [3.855, 3.549, 13.563], [5.277, 3.953, 9.44], [8.644, 1.417, 13.047], [7.757, 8.031, 9.905], [1.117, 7.121, 7.236], [8.145, 0.116, 12.24], [1.428, 1.684, 5.641], [7.371, 4.934, 5.394], [9.78, 4.975, 8.488], [1.414, 2.689, 11.763], [6.162, 5.963, 5.883], [6.855, 2.518, 6.246], [9.676, 9.382, 6.79], [8.59, 4.231, 7.662], [10.389, 1.69, 6.21], [6.143, 8.028, 9.53], [3.717, 4.89, 7.715], [0.492, 8.458, 6.544], [6.145, 6.49, 16.021], [9.38, 5.267, 10.055], [5.795, 2.364, 9.681], [1.699, 3.826, 15.913], [3.57, 9.085, 22.634], [5.292, 4.367, 18.544], [0.086, 0.737, 18.965], [6.915, 2.712, 18.335], [1.822, 2.684, 22.203], [1.822, 7.933, 22.201], [0.312, 9.028, 16.612], [7.073, 6.644, 22.57], [4.162, 2.755, 18.248], [3.571, 5.269, 21.103], [5.322, 7.932, 22.202], [5.907, 1.538, 16.23], [2.797, 7.89, 18.247], [9.68, 7.803, 15.0], [0.409, 3.649, 14.882], [0.075, 0.019, 21.103], [7.167, 7.321, 17.083], [1.546, 2.704, 17.07], [0.069, 3.835, 22.627], [5.32, 9.399, 20.814], [1.958, 1.348, 18.44], [5.353, 1.142, 18.309], [3.459, 8.922, 16.712], [9.003, 5.703, 14.727], [9.741, 2.005, 14.613], [4.802, 7.37, 15.837], [0.072, 6.645, 22.57], [3.573, 1.395, 22.576], [1.822, 4.148, 20.812], [7.088, 9.322, 16.86], [5.326, 0.56, 14.48], [8.824, 9.403, 20.81], [1.824, 1.422, 20.622], [8.825, 6.674, 20.616], [8.822, 2.682, 22.196], [0.072, 9.086, 22.628], [8.744, 1.223, 18.383], [7.069, 3.833, 22.623], [5.318, 1.42, 20.616], [7.073, 1.393, 22.567], [8.882, 6.188, 18.379], [1.801, 6.258, 18.369], [5.322, 6.671, 20.618], [3.755, 10.243, 15.158], [5.32, 2.683, 22.197], [8.821, 4.152, 20.809], [8.827, 1.423, 20.614], [0.071, 5.268, 21.101], [1.824, 6.67, 20.618], [7.072, 0.017, 21.101], [0.031, 5.248, 19.012], [3.572, 3.836, 22.629], [10.229, 10.363, 14.896], [7.071, 5.268, 21.101], [3.572, 0.018, 21.107], [8.966, 1.999, 16.484], [6.781, 9.756, 15.02], [7.102, 5.329, 19.017], [3.57, 5.296, 18.958], [3.584, 0.322, 19.008], [1.824, 9.397, 20.81], [8.823, 7.935, 22.198], [10.4, 7.549, 17.902], [3.571, 6.643, 22.573], [0.072, 1.394, 22.573], [5.319, 4.15, 20.807], [5.242, 9.727, 17.445], [7.072, 9.084, 22.627], [7.126, 0.118, 18.886], [1.785, 10.278, 17.185], [8.289, 3.69, 14.478], [1.774, 5.305, 16.567], [3.047, 7.056, 13.631], [8.958, 9.948, 17.292], [5.814, 4.966, 16.62], [9.514, 5.847, 12.694], [2.999, 3.566, 14.96], [6.495, 0.155, 12.344], [6.871, 4.269, 12.163], [7.203, 3.26, 16.245], [2.006, 10.167, 12.243]]}, "structure_after_r2SCAN": {"cell_angstrom": [10.5, 10.5, 28.0], "elements": "O O O O O O O O O Si O O Si Si O Si Si Si O O O O O O O Si O O O O O Si O O O O O O O O O O Si Si Si O Si O O O Si O O O Si Si O O Si Si Si O Si O Si Si O O Si O Si Si O Hf O O Hf Hf Hf O O Hf Hf O O O O Hf O O O O Hf Hf Hf Hf Hf O O O O Hf Hf O O O Hf O Hf O O O Hf Hf O O Hf O O Hf O Hf O O O Hf Hf O O O O O O Hf O O O O O O O O O O Ba O O O O O Ba In In", "tags": "011011101101010001010010001001110010000111001101111111010001000001001111211122121221111211221111112221122222122211212222221212211111221222121111111111111", "positions_angstrom": [[2.528, 2.356, 7.909], [10.384, 8.234, 10.151], [8.667, 10.346, 10.658], [9.384, 2.866, 5.636], [3.024, 3.162, 12.028], [0.507, 3.977, 11.731], [2.1, 8.272, 15.418], [5.701, 1.542, 8.294], [5.17, 2.501, 13.485], [1.455, 7.789, 10.058], [9.777, 0.232, 5.906], [2.441, 8.832, 10.746], [1.121, 2.605, 8.683], [10.031, 8.98, 13.774], [4.651, 5.591, 5.366], [5.046, 5.304, 8.521], [5.757, 1.38, 6.681], [9.04, 9.04, 9.771], [10.267, 6.33, 7.722], [0.859, 8.721, 12.899], [6.161, 8.542, 8.024], [0.676, 4.146, 8.526], [7.325, 6.193, 14.493], [8.3, 8.687, 6.354], [2.06, 7.514, 8.507], [2.782, 2.344, 6.29], [4.106, 10.268, 12.506], [6.246, 7.569, 5.581], [6.214, 5.723, 7.489], [8.709, 9.183, 12.879], [1.324, 6.329, 10.876], [10.496, 5.457, 11.307], [2.756, 3.814, 5.602], [6.211, 10.37, 6.207], [7.193, 2.526, 10.427], [10.495, 1.789, 7.841], [9.468, 9.701, 8.36], [2.093, 6.323, 6.197], [4.251, 1.66, 6.068], [4.843, 1.35, 10.56], [1.356, 2.09, 10.199], [5.445, 9.127, 10.465], [6.706, 8.83, 6.527], [8.045, 3.649, 6.222], [5.196, 10.48, 11.324], [4.661, 5.026, 12.897], [3.29, 5.213, 6.185], [8.989, 5.095, 16.512], [1.083, 1.563, 12.762], [5.292, 6.597, 9.594], [4.017, 3.616, 13.279], [5.301, 3.958, 9.422], [8.743, 1.35, 12.952], [7.766, 7.982, 9.88], [1.117, 7.121, 7.236], [8.179, 0.06, 12.188], [1.428, 1.684, 5.641], [7.371, 4.934, 5.394], [9.78, 4.975, 8.488], [1.522, 2.735, 11.692], [6.162, 5.963, 5.883], [6.855, 2.518, 6.246], [9.676, 9.382, 6.79], [8.59, 4.231, 7.662], [10.389, 1.69, 6.21], [6.153, 8.018, 9.523], [3.717, 4.89, 7.715], [0.492, 8.458, 6.544], [6.35, 6.526, 15.769], [9.424, 5.285, 10.052], [5.828, 2.373, 9.674], [1.82, 3.946, 15.64], [3.77, 9.124, 22.372], [5.472, 4.387, 18.299], [0.31, 0.848, 18.716], [7.068, 2.776, 18.15], [2.021, 2.724, 21.942], [2.021, 7.973, 21.939], [0.516, 9.061, 16.4], [7.272, 6.684, 22.308], [4.287, 2.775, 18.018], [3.77, 5.309, 20.841], [5.521, 7.972, 21.94], [6.124, 1.664, 16.042], [2.947, 7.963, 17.992], [9.851, 7.764, 14.869], [0.455, 3.9, 14.681], [0.274, 0.059, 20.841], [7.382, 7.338, 16.84], [1.71, 2.722, 16.686], [0.268, 3.874, 22.365], [5.519, 9.439, 20.552], [2.186, 1.435, 18.159], [5.544, 1.186, 18.082], [3.674, 9.01, 16.5], [9.261, 5.608, 14.591], [9.922, 2.047, 14.38], [5.023, 7.441, 15.568], [0.271, 6.685, 22.308], [3.772, 1.434, 22.314], [2.021, 4.188, 20.55], [7.309, 9.341, 16.684], [5.511, 0.681, 14.362], [9.023, 9.443, 20.548], [2.023, 1.462, 20.36], [9.024, 6.714, 20.354], [9.02, 2.722, 21.935], [0.272, 9.126, 22.366], [8.97, 1.257, 18.142], [7.268, 3.872, 22.361], [5.517, 1.46, 20.354], [7.272, 1.433, 22.305], [9.064, 6.212, 18.162], [1.993, 6.315, 18.156], [5.52, 6.711, 20.356], [3.914, 10.502, 15.112], [5.519, 2.723, 21.935], [9.02, 4.191, 20.547], [9.026, 1.463, 20.352], [0.27, 5.308, 20.84], [2.023, 6.71, 20.356], [7.271, 0.056, 20.839], [0.225, 5.273, 18.761], [3.771, 3.875, 22.368], [10.353, 10.337, 14.694], [7.27, 5.308, 20.84], [3.771, 0.057, 20.845], [9.178, 2.041, 16.261], [6.976, 9.858, 14.881], [7.276, 5.378, 18.768], [3.756, 5.337, 18.699], [3.767, 0.341, 18.737], [2.023, 9.437, 20.548], [9.022, 7.975, 21.936], [10.593, 7.549, 17.65], [3.77, 6.683, 22.312], [0.271, 1.433, 22.312], [5.518, 4.189, 20.545], [5.467, 9.763, 17.239], [7.271, 9.124, 22.365], [7.331, 0.159, 18.636], [1.95, 10.327, 16.98], [8.457, 3.675, 14.218], [1.932, 5.397, 16.335], [3.078, 6.936, 13.484], [9.188, 9.973, 17.109], [5.954, 5.028, 16.39], [9.672, 5.94, 12.598], [3.069, 3.78, 14.603], [6.537, 0.156, 12.289], [7.04, 4.456, 11.97], [7.445, 3.371, 16.079], [2.056, 10.217, 12.257]]}, "run_times": ["melt and quench of 2 cells with the learned potential PET-MAD, 64 runs (153 atoms): 2,117 to 4,718 s each on 4 vCPUs (AMD EPYC, Intel Xeon).", "r²SCAN relaxation, 128 runs (153 atoms): 93 to 873 s each on 16 vCPUs (AMD EPYC, Intel Xeon).", "HSE06 single point, 4 runs (153 atoms): 339 to 853 s each on 16 vCPUs (AMD EPYC, Intel Xeon)."]}